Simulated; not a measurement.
{"formula": "Y5HfP6", "space_group": "C2/m", "property": "electric field gradients and quadrupole couplings", "method": {"name": "r²SCAN", "program": "dft", "known_error": "In our tests on 74 crystals, 83 quadrupole couplings of various elements lay typically 10% from the measured ones, and within 25% four times in five, though small ones can be far off."}, "notes": ["The gradients are for atoms at rest. Vzz is the tensor's principal value of largest size. A coupling is the size of eQVzz/h, for the isotope's tabulated quadrupole moment Q (Stone, IAEA, INDC(NDS)-0833, 2021). A site's number counts its element's sites in the structure's order.", "Spin–orbit coupling is left out, which can move the gradients at and beside Hf. In our tests it moved some heavy elements' by next to nothing, and Bi's in Bi₂Se₃ by over half."], "caution": "Some of these results are doubtful; see the notes after them.", "structure": {"cell": {"a": 6.852, "b": 11.86, "c": 6.852, "beta": 109.52}, "sites": [["Y", "2a", 0, 0, 0], ["Y", "4g", 0, 0.3309, 0], ["Y", "4h", 0, 0.166, 0.5], ["Hf", "2d", 0, 0.5, 0.5], ["P", "4i", 0.2604, 0, 0.7433], ["P", "8j", 0.2412, 0.3393, 0.742]], "relaxed_in": "r²SCAN", "starting_structure": "a calculated one from the Alexandria database"}, "values": {"sites": {"Y1": {"Vzz_1e21_V_per_m2": 3.91, "asymmetry": 0.2}, "Y2": {"Vzz_1e21_V_per_m2": -1.85, "asymmetry": 0.03}, "Y3": {"Vzz_1e21_V_per_m2": -0.31, "asymmetry": 0.28}, "Hf": {"Vzz_1e21_V_per_m2": 0.3, "asymmetry": 0.33, "Vzz_axis": "along c", "isotope": "177Hf", "quadrupole_coupling_size_MHz": 24.5, "highest_NQR_line_MHz": 5.19}, "P1": {"Vzz_1e21_V_per_m2": 1.19, "asymmetry": 0.34}, "P2": {"Vzz_1e21_V_per_m2": 1.08, "asymmetry": 0.21}}}, "ground_state": {"method": "r²SCAN", "program": "dft", "energy_above_hull_meV_per_atom": 2, "magnetic_order": "none"}, "notes_on_the_results": {"notes": ["At Hf, a coarser mesh of k-points changes the gradient by 6%.", "At Y1, Y2, Y3, P1 and P2, a coarser mesh of k-points may change the gradient by up to a quarter, or by 0.04 × 10²¹ V/m² where it is small."]}, "run_times": {"this_property": ["r²SCAN single point with electric field gradients, 2 runs (12 atoms): 12 s (360 k-points) and 23 s (720 k-points) on 16 vCPUs (AMD EPYC)."]}}